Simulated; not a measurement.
{"formula": "Sc3TiFe8", "space_group": "R3m", "property": "orbital make-up of the electronic states", "method": {"name": "r²SCAN, with Löwdin's projections of the states", "program": "our DFT code", "known_error": "In our tests on 61 crystals, our DFT code and VASP agreed within 0.05 eV on a centre and 1 point on a share nine times in ten, but another choice of orbitals often changes a share by 10 to 60% of itself, and typically moves a centre by 0.1 eV, or by 0.3 for an early metal's d and 0.7 for a metal's p."}, "notes": ["Our DFT code projects the states on free atoms' orbitals, made orthogonal by Löwdin's method, and our own script averages over energy, so counts and shares are approximate.", "A shell's centre is the mean energy of the middle 80% of its filled states, over all its element's atoms, and its marks are the means around their 10% and 90% points. Its count includes its share of the bonds, so a formally empty shell has one too.", "Energies are from the Fermi level, and states are counted down to −12 eV, or −17 for Sc 3d and Ti 3d. A shell may have gaps between its marks, so its centre is a mean and needn't be a level. Weight in a distant band can pull a mark far out, and the centre too.", "Densities of states are of both spins, and are converged to about 5%, except beside narrow peaks and in dips. Those at the Fermi level are averaged over about 0.1 eV, so beside a steep edge they take in its tail.", "The rest of the states lies in shells that aren't named, such as most elements' outer s, or in no orbital, as between the atoms. Most metals' empty p shells aren't projected on, so their neighbours' counts and shares take in part of that weight.", "The d shell of Sc is wide enough to take in part of the neighbours' states, so its weight in the filled states and at the Fermi level can be too high.", "The remaining notes are on the crystal's structure and ground state.", "r²SCAN can give a metal moments that are too large, or that the real one lacks, and can choose the wrong order."], "values": {"filled_shells": {"Sc 3d": {"electrons_per_atom": 2.0, "centre_eV": -1.6, "lower_mark_eV": -3.8, "upper_mark_eV": -0.4}, "Ti 3d": {"electrons_per_atom": 2.9, "centre_eV": -1.58, "lower_mark_eV": -3.5, "upper_mark_eV": -0.6}, "Fe 3d": {"electrons_per_atom": 6.8, "centre_eV": -2.2, "lower_mark_eV": -3.8, "upper_mark_eV": -0.7}}, "states_at_the_fermi_level_per_eV_per_atom": 0.25, "mean_states_per_eV_per_atom_in_ranges_from_the_fermi_level": {"−1.5 to 0 eV": 1.44, "−0.3 to 0 eV": 0.47, "0 to 0.3 eV": 0.26, "0 to 1.5 eV": 0.66}, "shares_at_the_fermi_level_percent": {"Fe 3d": 37, "Sc 3d": 18, "Ti 3d": 7, "the rest": 38}, "states_at_the_fermi_level_per_eV_per_atom_of_its_element": {"Sc 3d": 0.18, "Ti 3d": 0.22, "Fe 3d": 0.14}}, "structure": {"cell": {"a": 4.947, "c": 24.233}, "sites": [["Sc", "3a", 0, 0, 0], ["Sc", "3a", 0, 0, 0.1255], ["Sc", "3a", 0, 0, 0.5013], ["Ti", "3a", 0, 0, 0.6258], ["Fe", "3a", 0, 0, 0.313], ["Fe", "3a", 0, 0, 0.8131], ["Fe", "9b", 0.1662, 0.8338, 0.8973], ["Fe", "9b", 0.1669, 0.8331, 0.3954]], "relaxed_in": "r²SCAN", "starting_structure": "a calculated one from the Alexandria database"}, "ground_state": {"method": "r²SCAN", "program": "our DFT code", "energy_above_hull_meV_per_atom": 0, "magnetic_order": "ferrimagnetic"}, "notes_on_the_results": {"notes": ["Within 1.5 eV of the Fermi level the density of states, per eV and atom and averaged over about 0.1 eV, is highest (2.19) at −0.80 eV. It stays above half of that from −1.53 to −0.33 eV, which reaches beyond those 1.5 eV. Within 1.5 eV of the Fermi level it is lowest (0.22) at +0.10 eV."]}, "run_times": {"this_property": ["Our DFT code, r²SCAN single point with density of states (12 atoms, 9×9×9 k-mesh, 16×16×16 k-mesh for the density of states, spin-polarised): 2.5 min on 16 vCPUs (AMD EPYC)."]}}